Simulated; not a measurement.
{"formula": "Cd2Zn2TeSe3", "space_group": "C2", "property": "a calculation that gave no result", "of": {"calculation": "a switching path"}, "method": {"name": "a switching path, for the crystal as relaxed in r²SCAN+rVV10", "program": "The DFT code for the ground state"}, "notes": ["The remaining notes are on the crystal's structure and ground state.", "The gap in r²SCAN+rVV10 is typically 20 to 30% too narrow, by our tests.", "With spin–orbit coupling a gap in r²SCAN+rVV10 is usually too narrow, so it needn't be nearer the real one than the gap without."], "structure": {"cell": {"a": 13.194, "b": 6.001, "c": 6.009, "beta": 116.52}, "sites": [["Cd", "4c", 0.1294, 0, 0.869], ["Zn", "4c", 0.1299, 0.5229, 0.3917], ["Te", "2a", 0, 0.2897, 0], ["Se", "2b", 0, 0.7364, 0.5], ["Se", "4c", 0.2499, 0.2645, 0.7224]], "relaxed_in": "r²SCAN+rVV10", "starting_structure": "a calculated one from the Open Quantum Materials Database"}, "ground_state": {"method": "r²SCAN+rVV10", "program": "dft", "energy_above_hull_meV_per_atom": 25, "magnetic_order": "none"}, "notes_on_the_results": {"notes": ["The polarisation would be the change from a reference, a non-polar structure halfway to the reversed crystal, and each one that DFT was given couldn't be relaxed, or changed too far as it relaxed. The search found only far references, which take a large shear, or a shift of over 1.2 Å for some atom or 0.56 Å as a root mean square. A real crystal may well not switch by so long a route. Of six far references that were found, DFT was given only the nearest two."]}, "run_times": {"this_calculation": ["The learned potential PET-OMat, screening of polarisation-switching paths (8 atoms, 6 paths): 29 s on 4 vCPUs (AMD EPYC).", "r²SCAN+rVV10 relaxation, 2 runs (8 atoms, 15 steps): 25 s (72 k-points) and 31 s (48 k-points) on 4 vCPUs (AMD EPYC).", "r²SCAN+rVV10 relaxation, 4 runs (8 atoms): from 16 s (200 k-points, 8 steps) to 25 s (600 k-points, 4 steps) on 16 vCPUs (AMD EPYC), summing to 85 s.", "r²SCAN+rVV10 single point (8 atoms, 600 k-points): 17 s on 16 vCPUs (AMD EPYC).", "Together these used 33 vCPU-minutes."]}}